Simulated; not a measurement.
{"film": "amorphous Hf₂Si₂O₅N₂", "guest": "Ta", "method": "Plane-wave PAW DFT in our DFT code, at Γ, in fixed periodic cells with one added atom of the guest. Many starts were proposed by a learned potential, and r²SCAN found every structure here, with a cutoff of 330 eV, coarse grids and a held total spin. Energies are single points at those structures, with a free spin and the program's search for lower electronic states, in r²SCAN, r²SCAN+rVV10 and PBEsol at 570 eV, and in HSE06 and DD-PBE0 at 510 eV. (The cutoffs are smooth, and the program's warnings quote their upper ends, 10% higher.) Another method may prefer another site, spin or path than r²SCAN's. DD-PBE0 is PBE0 with 1/ε∞ of exact exchange, here 0.27. A full shell with a wide gap was tested for a magnetic state only in r²SCAN. There is no spin–orbit coupling, and no thermal or zero-point term. A cell's highest filled and lowest empty Kohn–Sham levels are given where they lie at the guest, shifted for its images, which can put them outside the gap.", "cells": "The film is modelled by 6 periodic cells, with no surface, which were chosen from 12 for a low energy, a wide gap and few dangling bonds. First the learned potential PET-MAD-S 1.6 quenched them from the melt at a median rate of about 70 K/ps, with springs to keep hot anions from pairing. r²SCAN, in an earlier build of our DFT code, then aged each by keeping whichever of over 100 local disturbances lowered it, and r²SCAN+rVV10 relaxed it to zero stress. This record uses 2 of them.", "check_against_measurements": "We found no measured energy of solution or charge level to check these against. Ten ions' bonds in silica, two silicate glasses and As₂Se₃ were a mean of 3.7% from those in X-ray absorption, and mostly too long, which missed our mark of 3%. The measured ions have compensating charges nearby, which these lack, and six are in a glass of another composition.", "known_errors": "Cells scatter by a median 0.14 eV, and in 10 trials another seed's first search moved the stablest energy by a mean of 0.15 eV (each about 6% of a typical one), and at worst by 0.65 eV. In cells four times as large, 9 energies at charge +1 moved by a mean of 0.02 eV (about 1%), 16 at +2 by 0.10 eV (2%), and 10 at higher charges by 0.25 eV (5%), and at worst by 0.53 eV. About a tenth of charged sites have a potential that is centred away from the guest, and can be further off. VASP's r²SCAN, at the same structures, differed from 21 energies of solution by a mean of 0.04 eV (1.5%). A search twice as hard found a site over 0.1 eV lower for 16 of 81 charges, and ended that much higher for 3. Real films have rarer and deeper sites, and other defects, than a few small cells do, and their density may differ.", "film_alone": {"atoms_in_a_cell": {"Hf": 20, "N": 20, "O": 50, "Si": 20}, "density_g_per_cm3": 6.31, "r²SCAN_permittivity_at_Γ_as_a_median_of_three_cells": {"static": 11.9, "optical": 3.76}, "gap_at_Γ_eV": {"r²SCAN": 3.48, "r²SCAN+rVV10": 3.44, "PBEsol": 3.03, "HSE06": 4.38, "DD-PBE0": 5.3}}, "definitions": "An energy of solution is that of moving one atom from its own crystal (bcc Ta, relaxed in each semilocal method on a dense mesh), or from the vacuum, to the lowest site found in a cell. Any electrons go to or from the middle of that method's gap. A real contact sets another Fermi level, and each eV higher adds the charge × 1 eV, so a negative energy needn't mean that the metal dissolves. A charge is the whole cell's, and needn't be the guest's oxidation state. Its images are corrected by Kumagai and Oba's scheme. Charges from 0 to +5 were tried. A learned potential relaxed over 100 starts in a cell, in its voids and its bonds, and at each charge r²SCAN relaxed the lowest few and some others. The guest replaces no atom, so a slow reaction with the film could end lower. A charge has values only if r²SCAN leaves no loose electron, hole or spin in the film in at least half of the cells, though the film's own bonds may take up or give a pair of electrons. A level under 0 or over the gap lies in a band. Two of the film's atoms count as bonded up to 0.33 Å over their covalent radii's sum, unless both are Si, Ge, B or P and they share two or more N, O or C neighbours. A bond is listed as broken or made only if their distance also changes by over 0.5 Å, and a metal's contacts with metals, Si or Ge aren't listed.", "stablest_charge_at_mid-gap": {"r²SCAN": "+3", "r²SCAN+rVV10": "+3", "PBEsol": "+3", "HSE06": "+3", "DD-PBE0": "+3"}, "its_mean_energy_of_solution_eV": {"from_its_crystal": {"r²SCAN": 0.34, "r²SCAN+rVV10": 0.13, "PBEsol": 0.42}, "from_the_free_atom": {"r²SCAN": -7.58, "r²SCAN+rVV10": -8.17, "PBEsol": -8.51, "HSE06": -7.59, "DD-PBE0": -7.67}}, "references'_moments_μB": {"the_free_atom": 3.0}, "mean_charge_levels_over_the_valence_edge_eV": {"r²SCAN": {"+5/+3": 1.48, "+3/+1": 2.16}, "r²SCAN+rVV10": {"+5/+3": 1.48, "+3/+1": 2.14}, "PBEsol": {"+5/+3": 1.31, "+3/+1": 1.84}, "HSE06": {"+5/+3": 2.05, "+3/+1": 2.78}, "DD-PBE0": {"+5/+3": 2.53, "+3/+1": 3.28}}, "methods_agree_on": {"the_stablest_charge": true, "the_sign_from_its_crystal": true, "the_sign_from_the_free_atom": true}, "by_charge": {"+1": {"mean_from_its_crystal_eV": {"r²SCAN": 1.18, "r²SCAN+rVV10": 0.99, "PBEsol": 1.07}, "mean_from_the_free_atom_eV": {"r²SCAN": -6.74, "r²SCAN+rVV10": -7.32, "PBEsol": -7.86, "HSE06": -6.4, "DD-PBE0": -6.42}, "r²SCAN_lowest_sites": {"cell 1": {"from_its_crystal_eV": 1.36, "charge_correction_in_that_eV": 0.19, "film's_bonds_changed": {"broken": {"Hf–O": 2, "Hf–N": 1, "Si–N": 2, "Si–O": 2}, "made": {"Hf–O": 1, "Si–N": 1, "Si–O": 1}}, "neighbours_Å": "N 1.93, O 1.96, O 1.97, N 2.01, O 2.09, N 2.81", "guest's_Bader_charge_e": 2.86, "cell's_moment_μB": 0, "lowest_empty_level": {"over_the_film's_valence_edge_eV": 2.73, "share_on_the_guest": 0.37}, "atoms_within_3.6_Å_of_the_guest_xyz": "N -0.79 0.04 -1.76; O 1.00 1.68 0.05; O -1.42 0.36 1.31; N -0.73 -1.87 -0.03; O 1.99 -0.53 -0.35; N 1.39 0.07 2.43; Hf -2.34 -1.44 -1.55; Hf -2.04 -1.64 1.91; Si 0.54 -1.58 2.81; Si -0.14 0.18 -3.32; Hf 3.17 1.20 0.48; Si 2.99 -1.78 -0.74; O -0.06 2.45 2.58; Si -0.48 -3.54 0.24"}, "cell 2": {"from_its_crystal_eV": 1.0, "charge_correction_in_that_eV": 0.11, "film's_bonds_changed": {"broken": {"Hf–O": 4, "Si–N": 1, "Si–O": 3}, "made": {"Hf–O": 3, "Si–O": 2}}, "neighbours_Å": "O 1.89, O 1.91, O 1.94, N 2.01, Si 2.65, O 2.67", "guest's_Bader_charge_e": 2.52, "cell's_moment_μB": 0, "highest_filled_level": {"over_the_film's_valence_edge_eV": 1.2, "share_on_the_guest": 0.2}, "atoms_within_3.6_Å_of_the_guest_xyz": "O 0.68 0.47 -1.70; O -1.25 -1.45 -0.06; O 1.72 -0.31 0.84; N -0.70 0.76 1.72; Si -1.53 1.96 -0.92; O 1.24 -2.10 -1.09; Si -0.30 0.21 3.26; Hf -0.59 -2.75 -1.72; Hf -2.65 -1.44 1.67; O -1.95 -1.01 -2.68; Hf 3.33 0.88 0.50; O 2.22 2.42 1.17; O -0.88 -1.36 3.17; O -0.59 2.97 -1.90"}}}, "+2": {"mean_from_its_crystal_eV": {"r²SCAN": 0.94, "PBEsol": 1.01}, "mean_from_the_free_atom_eV": {"r²SCAN": -6.98, "r²SCAN+rVV10": -7.56, "PBEsol": -7.92, "HSE06": -6.81, "DD-PBE0": -6.86}, "r²SCAN_lowest_sites": {"cell 1": {"from_its_crystal_eV": 1.65, "charge_correction_in_that_eV": 0.6, "film's_bonds_changed": {"broken": {"Hf–O": 3, "Hf–N": 1, "Si–N": 2, "Si–O": 2}, "made": {"Hf–O": 2, "Si–N": 1, "Si–O": 1}}, "neighbours_Å": "N 1.92, N 1.96, O 1.97, O 1.98, O 2.08, N 2.91", "guest's_Bader_charge_e": 2.86, "cell's_moment_μB": 1.0, "guest's_Hirshfeld_moment_μB": 0.01, "atoms_within_3.6_Å_of_the_guest_xyz": "N -0.80 0.09 -1.74; N -0.65 -1.85 0.01; O -1.40 0.34 1.34; O 1.04 1.68 0.04; O 1.96 -0.54 -0.41; N 1.39 -0.07 2.56; Hf -2.31 -1.41 -1.58; Hf -2.06 -1.65 1.96; Si -0.15 0.24 -3.29; Hf 3.17 1.20 0.12; Si 0.56 -1.62 2.95; O -0.02 2.37 2.53; Si -0.41 -3.52 0.28; Si 3.00 -1.77 -0.77"}, "cell 2": {"from_its_crystal_eV": 0.22, "charge_correction_in_that_eV": 0.45, "film's_bonds_changed": {"broken": {"Hf–O": 13, "Si–N": 1, "Si–O": 2}, "made": {"Hf–O": 8, "Si–O": 3}}, "neighbours_Å": "O 1.81, O 2.01, N 2.06, O 2.08", "guest's_Bader_charge_e": 1.85, "cell's_moment_μB": 1.0, "guest's_Hirshfeld_moment_μB": 0.47, "highest_filled_level": {"over_the_film's_valence_edge_eV": 1.81, "share_on_the_guest": 0.36}, "atoms_within_3.6_Å_of_the_guest_xyz": "O -0.15 1.16 -1.39; O 1.85 0.04 0.80; N -0.97 0.96 1.54; O 0.94 -1.66 -0.83; Hf -0.88 -2.35 -1.67; Si -0.62 0.46 3.11; Hf 2.55 -1.96 0.96; Hf -2.82 -1.21 1.62; O -2.27 -0.67 -2.62; O -1.22 -1.10 3.17"}}}, "+3": {"mean_from_its_crystal_eV": {"r²SCAN": 0.34, "r²SCAN+rVV10": 0.13, "PBEsol": 0.42}, "mean_from_the_free_atom_eV": {"r²SCAN": -7.58, "r²SCAN+rVV10": -8.17, "PBEsol": -8.51, "HSE06": -7.59, "DD-PBE0": -7.67}, "r²SCAN_lowest_sites": {"cell 1": {"from_its_crystal_eV": 0.93, "charge_correction_in_that_eV": 1.01, "film's_bonds_changed": {"broken": {"Hf–N": 1, "Hf–O": 1, "Si–N": 1, "Si–O": 1}, "made": {"Hf–O": 2, "Si–N": 1}}, "neighbours_Å": "O 1.97, O 1.97, N 1.97, O 2.08, Si 2.45", "guest's_Bader_charge_e": 2.36, "cell's_moment_μB": 0, "highest_filled_level": {"over_the_film's_valence_edge_eV": 0.06, "share_on_the_guest": 0.25}, "lowest_empty_level": {"over_the_film's_valence_edge_eV": 2.5, "share_on_the_guest": 0.47}, "atoms_within_3.6_Å_of_the_guest_xyz": "O -0.80 -0.72 1.65; O 1.80 0.79 0.09; N -0.05 -1.15 -1.60; O -0.31 2.06 0.15; Si 1.63 -1.55 0.99; O -2.78 -1.07 -0.70; Hf 1.49 2.55 1.06; O 0.75 1.31 2.78; O -2.19 1.52 1.93; Hf -1.64 -2.50 -1.52; Si 0.67 -1.09 -3.15; N 0.92 -3.01 1.29; O 3.01 -1.61 -0.04; N -2.70 1.58 -1.46; N 2.49 -0.77 2.35"}, "cell 2": {"from_its_crystal_eV": -0.25, "charge_correction_in_that_eV": 1.09, "film's_bonds_changed": {"broken": {"Hf–O": 13, "Si–N": 1, "Si–O": 2}, "made": {"Hf–O": 8, "Si–O": 3}}, "neighbours_Å": "O 1.80, O 1.93, N 1.99, O 2.07", "guest's_Bader_charge_e": 2.09, "cell's_moment_μB": 0, "atoms_within_3.6_Å_of_the_guest_xyz": "O -0.22 1.05 -1.44; O 1.77 -0.06 0.76; N -1.03 0.85 1.48; O 0.75 -1.64 -1.00; Si -0.70 0.35 3.06; Hf -0.97 -2.52 -1.78; Hf 2.50 -2.08 0.94; O -1.30 -1.21 3.11; Hf -2.92 -1.34 1.58"}}}, "+4": {"mean_from_its_crystal_eV": {"r²SCAN+rVV10": 0.48, "PBEsol": 0.86}, "mean_from_the_free_atom_eV": {"r²SCAN": -7.2, "r²SCAN+rVV10": -7.82, "PBEsol": -8.07, "HSE06": -7.27, "DD-PBE0": -7.36}, "r²SCAN_lowest_sites": {"cell 1": {"charge_correction_in_that_eV": 1.17, "film's_bonds_changed": {"broken": {"Hf–O": 8, "Hf–N": 5, "Si–O": 1}, "made": {"Hf–N": 4, "Hf–O": 11}}, "neighbours_Å": "N 1.83, O 2.01, N 2.06, O 2.14, O 2.34, N 2.45, O 2.69", "guest's_Bader_charge_e": 2.69, "cell's_moment_μB": 1.0, "guest's_Hirshfeld_moment_μB": 0.03, "lowest_empty_level": {"over_the_film's_valence_edge_eV": 2.43, "share_on_the_guest": 0.32}, "atoms_within_3.6_Å_of_the_guest_xyz": "N 1.48 0.67 -0.85; O 0.91 -1.70 0.57; N -0.70 1.77 0.80; O 0.94 0.31 1.90; O -0.97 1.33 -1.66; N -1.54 -1.07 1.57; O -1.42 -1.82 -1.39; Si 0.03 1.61 2.33; Hf 0.36 -1.54 2.65; Hf 0.44 2.99 -0.72; Hf -2.70 1.73 -0.32; O -3.14 -0.10 -0.83; Si 2.61 0.18 -2.04; Si -2.39 0.09 2.48; Si -0.46 -3.11 -1.73"}, "cell 2": {"from_its_crystal_eV": 0.69, "charge_correction_in_that_eV": 1.91, "film's_bonds_changed": {"broken": {"Hf–O": 13, "Si–N": 1, "Si–O": 2}, "made": {"Hf–O": 8, "Si–O": 3}}, "neighbours_Å": "O 1.79, O 1.88, N 2.00, O 2.01", "guest's_Bader_charge_e": 2.45, "cell's_moment_μB": 1.0, "guest's_Hirshfeld_moment_μB": 0.4, "highest_filled_level": {"over_the_film's_valence_edge_eV": -0.45, "share_on_the_guest": 0.31}, "atoms_within_3.6_Å_of_the_guest_xyz": "O -0.19 1.11 -1.39; O 1.71 -0.07 0.77; N -1.12 0.74 1.48; O 0.55 -1.64 -1.03; Si -0.79 0.28 3.08; Hf 2.44 -2.13 0.98; Hf -1.05 -2.67 -1.87; O 1.89 2.74 1.30"}}}, "+5": {"mean_from_its_crystal_eV": {"r²SCAN": 0.87, "r²SCAN+rVV10": 0.61, "PBEsol": 0.84}, "mean_from_the_free_atom_eV": {"r²SCAN": -7.05, "r²SCAN+rVV10": -7.7, "PBEsol": -8.1, "HSE06": -7.3, "DD-PBE0": -7.42}, "r²SCAN_lowest_sites": {"cell 1": {"from_its_crystal_eV": 0.53, "charge_correction_in_that_eV": 2.7, "film's_bonds_changed": {"broken": {"Hf–N": 2, "Hf–O": 2, "Si–N": 2, "Si–O": 2}, "made": {"Hf–N": 1, "Si–N": 1, "Si–O": 3}}, "neighbours_Å": "N 1.89, O 1.98, N 2.01, O 2.05, O 2.12, N 2.49", "guest's_Bader_charge_e": 2.9, "cell's_moment_μB": 0, "atoms_within_3.6_Å_of_the_guest_xyz": "N -0.24 -1.81 0.48; O -1.50 0.37 1.24; N -0.81 -0.07 -1.84; O 1.03 1.77 -0.06; O 1.93 -0.48 -0.73; N 1.50 0.22 1.97; Hf -2.12 -1.60 1.85; Hf 3.12 1.02 0.18; O -0.21 2.48 2.36; Si -0.30 0.25 -3.44; Si 0.88 1.36 3.06; Hf -2.53 -1.28 -1.99; Si 2.85 -1.77 -1.09; Si -0.40 -3.48 0.42"}, "cell 2": {"from_its_crystal_eV": 1.2, "charge_correction_in_that_eV": 3.17, "film's_bonds_changed": {"broken": {"Hf–O": 6, "Si–N": 1, "Si–O": 2}, "made": {"Hf–O": 3, "Si–O": 3}}, "neighbours_Å": "O 1.86, O 1.89, O 1.95, N 2.01, O 2.09", "guest's_Bader_charge_e": 2.94, "cell's_moment_μB": 0, "lowest_empty_level": {"over_the_film's_valence_edge_eV": 1.39, "share_on_the_guest": 0.56}, "atoms_within_3.6_Å_of_the_guest_xyz": "O 1.63 -0.17 0.88; O -1.37 -1.31 0.04; O -0.22 1.43 -1.30; N -0.84 1.01 1.52; O 0.85 -1.40 -1.29; Si -0.48 0.50 3.12; Si -1.37 2.68 -1.11; Hf -0.81 -2.55 -1.77; O -2.05 -0.70 -2.60; Hf -2.74 -1.23 1.67; Hf 3.20 1.15 0.49; O -1.03 -1.08 3.11; Hf 2.75 -2.08 0.99; O 2.11 2.65 1.20"}}}}, "charges_with_no_value": {"0": "In r²SCAN much of the spin lies in the film, away from the guest, in most or all of the cells."}, "doubts": ["Some of these results are doubtful; see the notes after them."], "notes_on_the_results": {"doubts": ["At charge +2 in cell 1, in PBEsol, an electron lies in the film, away from the guest.", "At charge +2 in cell 1, in r²SCAN, r²SCAN+rVV10, HSE06 and DD-PBE0, much of the spin lies in the film, away from the guest.", "At charge +4 in cell 1, in r²SCAN, r²SCAN+rVV10, PBEsol and HSE06, an electron lies in the film, away from the guest.", "At charge +4 in cell 1, in DD-PBE0, much of the spin lies in the film, away from the guest."]}, "run_times": ["the guest's starting places, by geometry alone, 2 runs: 10 s each on 4 vCPUs (AMD EPYC 9755).", "relaxations with a learned potential, and not DFT, 24 runs (111 atoms): 7 to 38 s each on one shared H100.", "relaxations at each charge, in r²SCAN at the searches' cutoff, in our DFT code, 2 runs (111 atoms): 292 to 350 s each on one H100.", "single points in r²SCAN, then r²SCAN+rVV10, then PBEsol, with the search for lower states, in our DFT code, 14 runs (110 to 111 atoms): 100 to 739 s each on 8 vCPUs (AMD EPYC, AMD EPYC 9755).", "single points in HSE06, then DD-PBE0, with the search for lower states, in our DFT code, 2 runs (110 atoms): 17 to 23 s each on one H200.", "relaxations at each charge, in r²SCAN at the searches' cutoff, in our DFT code, 2 runs (111 atoms): 4,212 to 4,421 s each on 4 vCPUs (AMD EPYC 9755).", "relaxations of the film with the guest taken out, in r²SCAN at the searches' cutoff, in our DFT code, 2 runs (110 atoms): 1,375 to 2,178 s each on 4 vCPUs (AMD EPYC 9755).", "single points in r²SCAN, with the search for lower states, in our DFT code, 2 runs (110 atoms): 751 to 771 s each on 8 vCPUs (AMD EPYC 9755).", "single points in HSE06, then DD-PBE0, with the search for lower states, in our DFT code, 12 runs (111 atoms): 18 to 84 s each on one H100.", "the free atom in r²SCAN, in our DFT code (1 atoms): 185 s on 8 vCPUs (Intel Xeon).", "the free atom in r²SCAN+rVV10, in our DFT code (1 atoms): 312 s on 8 vCPUs (Intel Xeon).", "the free atom in PBEsol, in our DFT code (1 atoms): 91 s on 8 vCPUs (AMD EPYC).", "the free atom in HSE06, in our DFT code (1 atoms): 146 s on 8 vCPUs (AMD EPYC).", "the free atom in DD-PBE0, in our DFT code (1 atoms): 240 s on 8 vCPUs (Intel Xeon 6975P-C).", "the guest's own crystal, relaxed in r²SCAN, in our DFT code (1 atoms): 25 s on 8 vCPUs (Intel Xeon).", "the guest's own crystal, relaxed in r²SCAN+rVV10, in our DFT code (1 atoms): 25 s on 8 vCPUs (Intel Xeon).", "the guest's own crystal, relaxed in PBEsol, in our DFT code (1 atoms): 19 s on 8 vCPUs (AMD EPYC)."]}